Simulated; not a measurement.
{"formula": "CrRu5", "space_group": "Amm2", "property": "altermagnetism and spin splitting", "method": {"name": "r²SCAN", "program": "dft", "known_error": "Its classing of a given order agreed with a second analysis for all 137 antiferromagnets in our tests, so it is as sure as the calculated order and structure."}, "notes": ["The remaining notes are on the crystal's structure and ground state.", "r²SCAN puts the magnetic metals Cr, Fe and Co too low in energy beside many of their compounds, so one that has been made can seem unstable, most of all where that element is among its competing phases.", "r²SCAN can give a metal moments that are too large, or that the real one lacks, and can choose the wrong order."], "caution": "The crystal's structure or ground state is in some doubt; see the notes after the results.", "values": {"is_altermagnet": false, "largest_spin_moment_within_a_sphere_μB": 2.23}, "structure": {"cell": {"a": 4.254, "b": 2.703, "c": 13.961}, "sites": [["Cr", "2a", 0, 0, 0], ["Ru", "2a", 0, 0, 0.3335], ["Ru", "2a", 0, 0, 0.6659], ["Ru", "2b", 0.5, 0, 0.11], ["Ru", "2b", 0.5, 0, 0.4473], ["Ru", "2b", 0.5, 0, 0.7794]], "relaxed_in": "r²SCAN", "starting_structure": "a calculated one from the Alexandria database"}, "ground_state": {"method": "r²SCAN", "program": "dft", "energy_above_hull_meV_per_atom": 41, "magnetic_order": "antiferromagnetic"}, "notes_on_the_results": {"notes": ["In the calculated order, spins are opposed in all of the Cr–Cr pairs at 2.70 Å. The real crystal's pattern can be another.", "It isn't an altermagnet, since a translation takes one spin's atoms to the other's, which makes the two spins' bands the same at every k-point. None of the orders that were searched is one.", "The remaining notes are on the crystal's structure and ground state.", "Another structure of this formula, one from Alexandria in space group Cm, lies 7 meV per atom below the crystal."]}}